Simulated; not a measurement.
{"formula": "GaTi4N2S", "space_group": "P-6m2", "property": "Bader charges", "method": {"name": "r²SCAN, with Bader's analysis of the density", "program": "our DFT code", "known_error": "In our tests on over 100 crystals, our DFT code's and VASP's mean charges of an element differed by 0.01 e in the median, and by about 0.3 e at most, in perchlorates, where our DFT code's match a calculation with all the electrons."}, "notes": ["Sites are numbered by element in the order of the structure's list, and are given only where an element's atoms differ by 0.05 e or more.", "A Bader charge is not an oxidation state: in a salt it's usually smaller, and in an alloy it also counts how the atoms share the space.", "Our own script averages the atoms' charges, and gives any maximum of the density on a bond between two like atoms of a non-metal or metalloid to those atoms.", "Electrons between the atoms, as in an electride, count as an atom's unless the density has a maximum there."], "structure": {"cell": {"a": 3.094, "c": 12.103}, "sites": [["Ga", "1a", 0, 0, 0], ["Ti", "2g", 0, 0, 0.3598], ["Ti", "2h", "1/3", "2/3", 0.1768], ["N", "2i", "2/3", "1/3", 0.2651], ["S", "1d", "1/3", "2/3", 0.5]], "relaxed_in": "r²SCAN", "starting_structure": "a calculated one from the Open Quantum Materials Database"}, "values": {"mean_charges_e": {"Ga": -1.01, "Ti": 1.54, "N": -1.91, "S": -1.34}, "charges_of_unlike_sites_e": {"Ti1": 1.6, "Ti2": 1.49}, "mean_basin_volumes_Å3": {"Ga": 21.9, "Ti": 9.2, "N": 11.7, "S": 18.0}}, "ground_state": {"method": "r²SCAN", "program": "our DFT code", "energy_above_hull_meV_per_atom": 48, "magnetic_order": "none"}, "run_times": {"this_property": ["Our DFT code, r²SCAN single point with Bader charges (8 atoms, 1,024 k-points): 22 s on 4 vCPUs (AMD EPYC)."]}}